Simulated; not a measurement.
{"formula": "V3WCr4", "space_group": "P4/mmm", "property": "relaxed structure and formation energy", "method": {"name": "r²SCAN", "program": "dft", "known_error": "On magnetic metals in our tests, it missed measured formation enthalpies by 0.08 eV per atom and volumes by 2% on average. Its competing phases and elements may have used any of our builds. Put on one zero, their energies agreed within 0.13 meV per atom in nine of ten, but about one magnetic run in fifty ended in another state."}, "notes": ["A learned potential took the relaxation's first steps, and DFT finished it. No distortion of lower symmetry was looked for, except any that an order of spins or orbitals brings, so the crystal may be unstable against one.", "The values with spin–orbit coupling rest on a further run, with no atom moved and the spins started along c. All the others leave it out.", "The hull is built from a list of measured and predicted phases of these elements, in the same method. Most of those were relaxed by a learned potential and then loosely by DFT, which in a few left the potential's cell as it was.", "In our tests the cohesive energies of 22 transition metals missed by 0.4 eV per atom on average, and a compound carries its elements' errors in proportion.", "The states at the Fermi level are averaged over about 0.1 eV.", "A label such as V1 counts that element's sites, in the structure's order.", "The formation energy is relative to bcc V, bcc W and antiferromagnetic bcc Cr.", "Our list of phases has no other structure of this formula, so none was compared.", "r²SCAN puts the magnetic metals Cr, Fe and Co too low in energy beside many of their compounds, so one that has been made can seem unstable, most of all where that element is among its competing phases. In our tests, the formation energies of CoSb, Co₂P, Zr₂Co, HfCo₂, FeGe, FeSi and Cr₃Si lay about 0.1 to 0.2 eV per atom above measured ones, but those of Pt's alloys with Cr or Fe (CrPt₃, FePt, FePt₃ and Fe₃Pt) lay about as far below.", "r²SCAN can give a metal moments that are too large, or that the real one lacks, and can choose the wrong order."], "values": {"formation_energy_eV_per_atom": 0.046, "energy_above_hull_meV_per_atom": 70, "cohesive_energy_eV_per_atom": 4.45, "band_gap_eV": 0.0, "states_at_fermi_level_per_eV_per_atom": 0.75, "unenhanced_sommerfeld_coefficient_mJ_per_K2_per_mol_of_atoms": 1.77, "density_g_per_cm3": 8.77, "volume_Å3_per_atom": 12.88, "magnetic_order": "antiferromagnetic", "kind_of_order_is_decided_in_this_method": true, "net_moment_μB_per_formula_unit": 0.0, "formation_energy_with_spin_orbit_eV_per_atom": 0.048, "band_gap_with_spin_orbit_eV": 0.0, "states_at_fermi_level_with_spin_orbit_per_eV_per_atom": 0.75, "dimensions_of_bonding": 3, "is_polar": false, "nearest_neighbours_Å": {"V–Cr": 2.54, "W–Cr": 2.59}, "neighbours": {"V1": "8 Cr at 2.55 Å and 6 V (2 at 2.93 and 4 at 2.96 Å)", "V2": "8 Cr (4 at 2.54 and 4 at 2.55 Å), 5 V (1 at 2.93 and 4 at 2.96 Å) and 1 W at 2.97 Å", "W": "8 Cr at 2.59 Å, 4 W at 2.96 Å and 2 V at 2.97 Å", "Cr1": "8 V at 2.55 Å and 6 Cr (1 at 2.91, 1 at 2.93 and 4 at 2.96 Å)", "Cr2": "4 V at 2.54 Å, 4 W at 2.59 Å and 6 Cr (1 at 2.91, 4 at 2.96 and 1 at 3.05 Å)"}, "lowest_mixture_of_other_formulas": [{"formula": "Cr", "share_of_atoms": 0.5}, {"formula": "V2W", "space_group": "P-3m1", "share_of_atoms": 0.321, "formation_energy_eV_per_atom": -0.06, "structure_is_from": "Alexandria"}, {"formula": "V9W", "space_group": "P2_1/m", "share_of_atoms": 0.179, "formation_energy_eV_per_atom": -0.027, "structure_is_by_analogy": true}], "energy_above_that_mixture_meV_per_atom": 70}, "structure": {"cell": {"a": 2.956, "c": 11.799}, "sites": [["V", "1a", 0, 0, 0], ["V", "2g", 0, 0, 0.2484], ["W", "1b", 0, 0, 0.5], ["Cr", "2h", 0.5, 0.5, 0.1243], ["Cr", "2h", 0.5, 0.5, 0.3709]], "relaxed_in": "r²SCAN", "before_relaxation": {"source": "a calculated one from the Alexandria database", "space_group": "P4/mmm", "cell": {"a": 2.95, "c": 11.763}, "sites": [["V", "1a", 0, 0, 0], ["V", "2g", 0, 0, 0.2462], ["W", "1b", 0, 0, 0.5], ["Cr", "2h", 0.5, 0.5, 0.1233], ["Cr", "2h", 0.5, 0.5, 0.3695]]}}, "run_times": {"relaxation_and_ground_state": ["The learned potential PET-OMat, first guess at the structure, which DFT may not use (8 atoms): 8 s on 4 vCPUs (AMD EPYC).", "r²SCAN single point, 4 runs (spin-polarised): from 55 s (8 atoms, 256 k-points, light settings) to 5.3 min (16 atoms, 144 k-points, light settings) on 4 vCPUs (Intel Xeon), summing to 11 min.", "r²SCAN single point, 2 runs (16 atoms, 144 k-points, spin-polarised, light settings): 46 to 54 s each on 16 vCPUs (AMD EPYC).", "r²SCAN relaxation, 5 runs (spin-polarised): from 15 s (8 atoms, 392 k-points, 7 steps) to 2.1 min (16 atoms, 200 k-points, 8 steps) on 16 vCPUs, summing to 5.1 min.", "r²SCAN relaxation (8 atoms, 392 k-points, 6 steps): 28 s on 4 vCPUs (Intel Xeon).", "r²SCAN single point, 60 runs: from 10 s (8 atoms, 288 k-points, light settings) to 2.7 min (16 atoms, 144 k-points, spin-polarised, light settings) on 4 vCPUs (Intel Xeon), summing to 42 min.", "r²SCAN single point (16 atoms, 576 k-points, spin-polarised): 20 s on 16 vCPUs (AMD EPYC).", "r²SCAN single point with band energies (16 atoms, 576 k-points, bands at 126 k-points, spin-polarised): 29 s on 16 vCPUs (AMD EPYC).", "r²SCAN single point with density of states (16 atoms, 98 k-points, 784-point k-mesh for the density of states, spin-polarised): 18 s on 16 vCPUs (AMD EPYC).", "r²SCAN+SOC single point with density of states (16 atoms, 98 k-points, 784-point k-mesh for the density of states): 2.2 min on 16 vCPUs (Intel Xeon).", "Together these used 6.3 vCPU-hours."]}}